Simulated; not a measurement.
{"formula": "Li3TaO4", "space_group": "P2/c", "property": "surface energy and band edges", "of": {"face": "(0 0 1)", "termination": "Li3TaO4, with Li3TaO4 at 2.07 Å beneath it as cut"}, "method": {"name": "r²SCAN on a slab, with HSE06 for the band edges that are marked so", "program": "dft", "known_error": "In our tests on ten faces, ionisation energies were on average 0.4 eV off in HSE06 and 0.8 in r²SCAN, and up to 1.1 and 1.7 too low (MgO), and seven faces' affinities 0.3 and 0.4 eV off on average, and up to 0.9 and 1.2; the surface energy is untested."}, "notes": ["The band edges are the crystal's own, and leave out the face's states in the gap.", "The cut breaks 16.7 Li–O (2.04 to 2.23 Å) and 5.6 Ta–O (1.99 Å) bonds per nm², for the two new faces together.", "The slab is bare and stoichiometric. A learned potential (PET-OMat) chose its cut and starting positions, from which r²SCAN relaxed it, with its middle held. A reconstruction may have been missed.", "The values leave out spin–orbit coupling.", "The remaining notes are on the crystal's structure and ground state.", "In a wide-gap oxide of Ti, V, Nb, Ta, Mo or W, the gap in r²SCAN is typically 0 to 15% below the measured edge of absorption, by our tests."], "structure": {"cell": {"a": 6.007, "b": 5.983, "c": 12.771, "beta": 103.52}, "sites": [["Li", "2e", 0, 0.109, 0.25], ["Li", "2e", 0, 0.6668, 0.25], ["Li", "2f", 0.5, 0.6199, 0.25], ["Li", "4g", 0.1249, 0.1253, 0.5828], ["Li", "4g", 0.1739, 0.3767, 0.0915], ["Li", "4g", 0.3248, 0.125, 0.9245], ["Ta", "2f", 0.5, 0.0903, 0.25], ["Ta", "4g", 0.3008, 0.3773, 0.4164], ["O", "4g", 0.0928, 0.386, 0.9119], ["O", "4g", 0.0964, 0.1393, 0.4207], ["O", "4g", 0.2595, 0.1136, 0.7451], ["O", "4g", 0.2711, 0.3612, 0.2583], ["O", "4g", 0.4291, 0.3878, 0.5746], ["O", "4g", 0.4352, 0.1413, 0.0919]], "relaxed_in": "r²SCAN", "starting_structure": "a calculated one from the Materials Project", "slab": {"atoms": 96, "thickness_A": 24.8, "surface_cell": {"a": 5.98, "b": 6.01, "gamma": 90.0}}}, "values": {"surface_energy_J_per_m2": 0.97, "ionisation_energy_eV": 7.03, "electron_affinity_eV": 1.9, "ionisation_energy_hse06_eV": 7.78, "electron_affinity_hse06_eV": 1.56, "gap_at_face_eV": 4.69, "filled_surface_states_above_valence_top_eV": 0.44, "tensile_surface_stress_averaged_over_directions_N_per_m": 2.0, "outer_atoms_move_out_from_slab_middle_A": {"Li": {"least": 0.12, "greatest": 0.38}, "O": {"least": 0.02, "greatest": 0.53}, "Ta": -0.01}}, "ground_state": {"method": "r²SCAN", "program": "dft", "energy_above_hull_meV_per_atom": 0, "magnetic_order": "none"}, "run_times": {"this_property": ["The learned potential PET-OMat, first guess at the structure, which DFT may not use (48 atoms): 9 s on 4 vCPUs (Intel Xeon).", "The learned potential PET-OMat, screening and relaxations of candidate slabs, 4 runs: from 1.7 min (at most 128 atoms, 1 face) to 16 min (at most 200 atoms, 8 faces) on 16 vCPUs (AMD EPYC), summing to 34 min.", "r²SCAN relaxation in a fixed cell, 6 runs (cell with vacuum): from 18 s (48 atoms, 9 k-points, 8 steps) to 2.6 min (240 atoms, 4 k-points, 8 steps) on 16 vCPUs (AMD EPYC), summing to 6.9 min.", "r²SCAN single point, 12 runs: from 7 s (48 atoms, 36 k-points) to 2.0 min (240 atoms, 6 k-points, cell with vacuum) on 16 vCPUs (AMD EPYC), summing to 6.7 min.", "r²SCAN single point (48 atoms, 6 k-points, cell with vacuum): 19 s on 4 vCPUs (AMD EPYC).", "r²SCAN single point with band energies, 4 runs: from 7 s (48 atoms, 24 k-points, bands at 1 k-point) to 4.6 min (240 atoms, 6 k-points, bands at 17 k-points, cell with vacuum) on 16 vCPUs (AMD EPYC), summing to 8.4 min.", "r²SCAN single point with band energies (48 atoms, 12 k-points, bands at 1 k-point): 15 s on 4 vCPUs (AMD EPYC).", "HSE06 single point with band energies (48 atoms, 12 k-points, bands at 4 k-points): 36 s on 16 vCPUs (AMD EPYC).", "HSE06 single point (144 atoms, 2 k-points, cell with vacuum): 50 min on 32 vCPUs (AMD EPYC).", "HSE06 single point, 2 runs (cell with vacuum): 4.3 min (48 atoms, 6 k-points) and 13 min (96 atoms, 3 k-points) on 16 vCPUs (AMD EPYC).", "Together these used 47 vCPU-hours.", "These runs were for 3 cuts of its faces together."]}}